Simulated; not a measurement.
{"formula": "CeRhGe3", "space_group": "I4mm", "property": "a calculation that gave no result", "of": {"calculation": "magnetocrystalline anisotropy", "settings": {"functional": "r2SCAN", "self-consistent": false}}, "method": {"name": "magnetocrystalline anisotropy, for the crystal as relaxed in r²SCAN", "program": "dft"}, "notes": ["The remaining notes are on the crystal's structure and ground state.", "r²SCAN leaves the 4f electron of trivalent Ce at the Fermi level, which can make an insulator a metal. A partly filled 4f shell has several states in r²SCAN, and a calculation can end in one that is up to 0.1 eV per atom above the lowest.", "r²SCAN can give a metal moments that are too large, or that the real one lacks, and can choose the wrong order."], "caution": "The crystal's structure or ground state is in some doubt; see the notes after the results.", "structure": {"cell": {"a": 4.404, "c": 10.053}, "sites": [["Ce", "2a", 0, 0, 0], ["Rh", "2a", 0, 0, 0.3389], ["Ge", "2a", 0, 0, 0.5771], ["Ge", "4b", 0, 0.5, 0.2358]], "relaxed_in": "r²SCAN", "starting_structure": "a calculated one from the Materials Project"}, "ground_state": {"method": "r²SCAN", "program": "dft", "energy_above_hull_meV_per_atom": 0, "magnetic_order": "antiferromagnetic", "kind_of_order_is_decided_in_this_method": false}, "notes_on_the_results": {"notes": ["The anisotropy is not settled, since the spins' response to spin–orbit coupling could not be solved.", "The remaining notes are on the crystal's structure and ground state.", "The magnetic order is undecided, since the lowest states are too close to rank with confidence."]}, "run_times": {"this_calculation": ["r²SCAN single point with force-theorem magnetic anisotropy, stopped by an error (10 atoms, 240 k-points, spin-polarised): 4.2 min on 16 vCPUs (AMD EPYC)."]}}